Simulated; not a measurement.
{"formula": "TbO(OH)", "space_group": "P2_1/m", "property": "Seebeck coefficient against doping and temperature", "of": {"carriers": "electrons"}, "method": {"name": "Boltzmann equation at a constant relaxation time, on HSE06's bands without spin–orbit coupling, as our own script fitted them to its levels and r²SCAN's", "program": "Our DFT code and BoltzTraP2 26.3.1", "known_error": "In our only tests with gaps over 1 eV in r²SCAN, on three oxides and TiCoSb, whose gaps reach 2.2 eV, it fell short of all 14 measured coefficients, typically by a third. Those tests were with spin–orbit coupling."}, "notes": ["BoltzTraP2 interpolated the bands from 315 k-points that symmetry leaves distinct, and misses further points near the edges by about 1 meV.", "Each mass is that of one parabolic band with as many electrons and the same conductivity or Seebeck coefficient.", "The values without an axis are for grains of all orientations side by side. In so low a symmetry the axes are the conductivity's principal ones, which are found anew at each doping and temperature.", "While one sign of carrier conducts, the coefficient depends on how the relaxation time changes with energy, and not on its length. The second set of values has scattering in proportion to the density of states, which in doped crystals missed measurements by more, nearly always falling short, and sometimes had the wrong sign.", "Doping only moves the Fermi level in the static crystal's bands, which is crude at 10²¹ per cm³. Phonon drag and polarons are left out, and whether the crystal can be so doped or so heated isn't calculated.", "The remaining notes are on the crystal's structure and ground state.", "Tb is calculated as trivalent, with its 4f electrons held in the core, so their moment and levels are left out. Its PAW file is pslibrary's, regenerated with an added f projector that was set by agreement with VASP.", "Tb's filled 4f level can really lie above the anions' bands, and narrow the gap greatly.", "The gap in r²SCAN is usually too narrow, unless a real 4f level lies inside it."], "caution": "Some of these results are doubtful; see the notes after them.", "values": {"net_doping_per_cm3": [1e+18, 1e+19, 1e+20, 1e+21], "seebeck_coefficient_microvolt_per_K": {"300 K": [-392, -202, -64, null], "600 K": [-483, -288, -117, null], "900 K": [-540, -343, -163, -87]}, "seebeck_coefficient_with_scattering_by_density_of_states_microvolt_per_K": {"300 K": [-342, -159, -38, null], "600 K": [-432, -238, -77, null], "900 K": [-483, -287, -108, 41]}, "seebeck_coefficient_by_axis_microvolt_per_K": {"best conducting": {"300 K": [-393, -203, -65, null], "600 K": [-484, -288, -118, null], "900 K": [-538, -342, -160, -89]}, "second": {"300 K": [-393, -203, -64, null], "600 K": [-484, -289, -119, null], "900 K": [-542, -345, -166, -67]}, "third": {"300 K": [-391, -201, -61, null], "600 K": [-480, -285, -113, null], "900 K": [-538, -342, -164, -107]}}, "conductivity_over_relaxation_time_1e18_per_ohm_m_s": {"300 K": [0.061, 0.61, 5.7, null], "600 K": [0.059, 0.58, 5.5, null], "900 K": [0.055, 0.55, 5.2, 29]}, "conductivity_over_relaxation_time_by_axis_1e18_per_ohm_m_s": {"best conducting": {"300 K": [0.073, 0.72, 6.8, null], "600 K": [0.07, 0.7, 6.7, null], "900 K": [0.066, 0.66, 6.2, 31]}, "second": {"300 K": [0.058, 0.58, 5.5, null], "600 K": [0.056, 0.56, 5.4, null], "900 K": [0.053, 0.53, 5.0, 30]}, "third": {"300 K": [0.053, 0.52, 4.8, null], "600 K": [0.05, 0.49, 4.6, null], "900 K": [0.046, 0.46, 4.3, 26]}}, "fermi_level_above_the_conduction_band_bottom_eV": {"300 K": [-0.05, 0.02, 0.16, null], "600 K": [-0.16, -0.03, 0.15, null], "900 K": [-0.29, -0.11, 0.12, 0.48]}, "conductivity_mass_in_electron_masses": {"300 K": [0.46, 0.46, 0.5, null], "600 K": [0.48, 0.48, 0.51, null], "900 K": [0.51, 0.51, 0.55, 0.97]}, "seebeck_mass_in_electron_masses": {"300 K": [0.45, 0.46, 0.47, null], "600 K": [0.46, 0.46, 0.47, null], "900 K": [0.48, 0.48, 0.5, 1.0]}, "highest_power_factor_over_relaxation_time_1e10_W_per_m_K2_s": {"300 K": 2.8, "600 K": 8.0, "900 K": 22}, "doping_at_that_power_factor_per_cm3": {"300 K": 3e+19, "600 K": 9e+20, "900 K": 1e+21}, "seebeck_coefficient_at_that_power_factor_microvolt_per_K": {"300 K": -136, "600 K": -54, "900 K": -87}, "with_a_coefficient_of_at_least_100_microvolt_per_K": {"highest_power_factor_over_relaxation_time_1e10_W_per_m_K2_s": {"600 K": 7.7, "900 K": 14}, "doping_at_that_power_factor_per_cm3": {"600 K": 8e+19, "900 K": 3e+20}, "seebeck_coefficient_at_that_power_factor_microvolt_per_K": {"600 K": -134, "900 K": -101}}, "gap_of_these_bands_eV": 5.61}, "structure": {"cell": {"a": 4.314, "b": 3.661, "c": 6.001, "beta": 108.97}, "sites": [["Tb", "2e", 0.1668, 0.25, 0.3104], ["O", "2e", 0.7345, 0.25, 0.4508], ["O", "2e", 0.7489, 0.25, 0.9382], ["H", "2e", 0.5196, 0.25, 0.9221]], "relaxed_in": "r²SCAN", "starting_structure": "a calculated one from the Materials Project"}, "ground_state": {"method": "r²SCAN", "program": "our DFT code", "energy_above_hull_meV_per_atom": 0, "magnetic_order_without_4f_moments": "none"}, "notes_on_the_results": {"notes": ["The bands are r²SCAN's, corrected by a fit to HSE06's own levels at 72 k-points. Near the edges the fit misses a point that is left out of it by about 1 meV, on average.", "The bands have a gap of 5.61 eV, against a gap of 4.61 eV in r²SCAN. The 4f electrons of Tb are held in the core. That leaves out their moments, which would scatter the carriers, and their levels, which may lie in the gap and trap them.", "Within 0.3 eV of their bottom, the conduction bands have minima at Γ (one valley).", "These bands leave out spin–orbit coupling, which our DFT code can't give with the PAW files that we made to hold 4f in the core. It would change the coefficient wherever it splits or moves a band's edge. In VASP's r²SCAN, the bands have a gap of 4.60 eV with it, and a gap of 4.61 eV without.", "A null Seebeck coefficient at one doping is where the Fermi level would lie over 0.5 eV beyond the gap, which wasn't calculated.", "The highest power factor is sought among the dopings of 10¹⁷ to 10²¹ per cm³ that give the coefficient the carriers' own sign, and leave the Fermi level within 0.5 eV of the gap. At 600 and 900 K it is still rising at one of those limits. At 600 and 900 K its coefficient is under 100 μV/K in size, so the carriers' own conduction of heat would leave a poor thermoelectric."]}, "run_times": {"this_property": ["Our DFT code, r²SCAN single point with band energies, 4 runs (8 atoms, 96 k-points): from 6 s (bands at 24 k-points) to 11 s (bands at 185 k-points) on 4 vCPUs (AMD EPYC), summing to 34 s.", "Gaussian-process model of a hybrid's correction to the bands, 3 runs: 2 s each on 4 vCPUs (AMD EPYC), summing to 6 s.", "Our DFT code, HSE06 single point with band energies, 2 runs (8 atoms, 75 k-points, light settings): 81 s (bands at 20 k-points) and 1.8 min (bands at 28 k-points) on 16 vCPUs (AMD EPYC).", "BoltzTraP2, band interpolation and Boltzmann transport (8 atoms, 6 bands, 315 irreducible k-points): 11 s on 4 vCPUs (AMD EPYC).", "BoltzTraP2, band interpolation and search for valleys (8 atoms, 6 bands, 315 irreducible k-points): 5 s on 4 vCPUs (AMD EPYC).", "Together these used 54 vCPU-minutes."]}}